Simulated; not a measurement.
{"formula": "Cu3RuS4", "space_group": "I-42m", "property": "orbital make-up of the electronic states", "method": {"name": "r²SCAN, with Löwdin's projections of the states", "program": "our DFT code", "known_error": "In our tests on 61 crystals, our DFT code and VASP agreed within 0.05 eV on a centre and 1 point on a share nine times in ten, but another choice of orbitals often changes a share by 10 to 60% of itself, and typically moves a centre by 0.1 eV, or by 0.3 for an early metal's d and 0.7 for a metal's p."}, "notes": ["Our DFT code projects the states on free atoms' orbitals, made orthogonal by Löwdin's method, and our own script averages over energy, so counts and shares are approximate.", "A shell's centre is the mean energy of the middle 80% of its filled states, over all its element's atoms, and its marks are the means around their 10% and 90% points. Its count includes its share of the bonds, so a formally empty shell has one too.", "Energies are from the Fermi level, and states are counted down to −12 eV, or −17 for S 3p. A shell may have gaps between its marks, so its centre is a mean and needn't be a level. Weight in a distant band can pull a mark far out, and the centre too.", "Densities of states are of both spins, and are converged to about 5%, except beside narrow peaks and in dips. Those at the Fermi level are averaged over about 0.1 eV, so beside a steep edge they take in its tail.", "The rest of the states lies in shells that aren't named, such as most elements' outer s, or in no orbital, as between the atoms. Most metals' empty p shells aren't projected on, so their neighbours' counts and shares take in part of that weight."], "structure": {"cell": {"a": 5.225, "c": 10.31}, "sites": [["Cu", "2a", 0, 0, 0], ["Cu", "4d", 0, 0.5, 0.25], ["Ru", "2b", 0, 0, 0.5], ["S", "8i", 0.2457, 0.2457, 0.3758]], "relaxed_in": "r²SCAN", "starting_structure": "a calculated one from the Open Quantum Materials Database"}, "values": {"filled_shells": {"Cu 3d": {"electrons_per_atom": 9.6, "centre_eV": -2.7, "lower_mark_eV": -4.7, "upper_mark_eV": -1.3}, "Ru 4d": {"electrons_per_atom": 6.8, "centre_eV": -3.28, "lower_mark_eV": -5.9, "upper_mark_eV": -0.6}, "S 3p": {"electrons_per_atom": 4.7, "centre_eV": -4.42, "lower_mark_eV": -6.1, "upper_mark_eV": -0.9}}, "states_at_the_fermi_level_per_eV_per_atom": 0.38, "mean_states_per_eV_per_atom_in_ranges_from_the_fermi_level": {"−1.5 to 0 eV": 0.76, "−0.3 to 0 eV": 0.45, "0 to 0.3 eV": 0.37, "0 to 1.5 eV": 0.52}, "shares_at_the_fermi_level_percent": {"S 3p": 40, "Ru 4d": 31, "Cu 3d": 22, "the rest": 7}, "states_at_the_fermi_level_per_eV_per_atom_of_its_element": {"Cu 3d": 0.22, "Ru 4d": 0.94, "S 3p": 0.3}}, "ground_state": {"method": "r²SCAN", "program": "our DFT code", "energy_above_hull_meV_per_atom": 93, "magnetic_order": "none"}, "notes_on_the_results": {"notes": ["Within 1.5 eV of the Fermi level the density of states, per eV and atom and averaged over about 0.1 eV, is highest (1.08) at −1.35 eV. It stays above half of that from −2.98 to −0.23 eV, which reaches beyond those 1.5 eV. Within 1.5 eV of the Fermi level it is lowest (0.20) at +0.35 eV."]}, "run_times": {"this_property": ["Our DFT code, r²SCAN single point with density of states (8 atoms, 8×8×8 k-mesh, 14×14×14 k-mesh for the density of states): 17 s on 16 vCPUs (AMD EPYC)."]}}